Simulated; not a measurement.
{"formula": "K2SrBe2F8", "space_group": "R-3m", "property": "large polarons", "method": {"name": "r²SCAN, by Fröhlich's model and Feynman's solution of it, from the band masses, the Born charges and the vibrations at Γ", "program": "dft", "known_error": "In our tests on six simple semiconductors and halides, the electrons' coupling lay within 20% of the value that follows from measurements in five (listed by Devreese, arXiv:cond-mat/0004497) and was half of it in CuCl (whose measured phonon we took from memory), and holes, edges of d or f bands and compounds of Pb, Bi or Po weren't tested."}, "notes": ["The remaining notes are on the crystal's structure and ground state.", "The gap of a halide in r²SCAN is typically 25 to 35% too narrow, by our tests."], "caution": "Some of these results are doubtful; see the notes after them.", "values": {"electron_frohlich_coupling": null, "electron_polaron_binding_meV": null, "electron_polaron_mass_m_e": null, "hole_frohlich_coupling": null, "hole_polaron_binding_meV": null, "hole_polaron_mass_m_e": null, "mean_longitudinal_polar_phonon_meV": null}, "structure": {"cell": {"a": 5.368, "c": 20.433}, "sites": [["K", "6c", 0, 0, 0.2016], ["Sr", "3a", 0, 0, 0], ["Be", "6c", 0, 0, 0.4024], ["F", "6c", 0, 0, 0.327], ["F", "18h", 0.1576, 0.8424, 0.573]], "relaxed_in": "r²SCAN", "starting_structure": "a calculated one from the Materials Project"}, "ground_state": {"method": "r²SCAN", "program": "dft", "energy_above_hull_meV_per_atom": 0, "magnetic_order": "none"}, "notes_on_the_results": {"notes": ["A vibration at Γ is imaginary, at 65i cm⁻¹, so the crystal would distort. That vibration's kinetic energy is 63% F and 36% Sr. The model can't be solved with that vibration. ε∞, which doesn't depend on the vibrations, is 2.02."]}, "run_times": {"this_property": ["r²SCAN DFPT Γ-point phonons, permittivity and Born charges with their ground state (13 atoms, 108 k-points, further k-points of its own for the field's response): 36 s on 16 vCPUs (Intel Xeon).", "r²SCAN single point with band energies, 2 runs (13 atoms, 108 k-points, bands at 56 k-points): 15 s each on 4 vCPUs (Intel Xeon).", "Together these used 12 vCPU-minutes."]}}